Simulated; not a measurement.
{"formula": "RuGa", "space_group": "Pm-3m", "property": "relaxed structure and ground state", "method": {"name": "optB88-vdW", "program": "VASP 6.6.1", "in_general": "The crystal is relaxed with density functional theory in VASP, a plane-wave PAW code, using optB88-vdW, a nonlocal van der Waals functional, with spin. DFT starts from a learned potential's guess (PET-MAD or PET-OMat) where that lies near the starting structure, and from the starting structure too where the guess goes far. A few collinear magnetic orders are tried wherever a moment survives, and the relaxation keeps the starting symmetry unless such an order lowers it. All this is at 0 K, for perfectly ordered crystals, without zero-point energy, spin–orbit coupling or a Hubbard U. VASP gives the energies, forces and stresses, and our own optimiser moves the atoms and the cell, with the stress corrected for the finite cutoff."}, "values": {"volume_Å3_per_atom": 13.91, "density_g_per_cm3": 10.2, "formation_energy_eV_per_atom": -0.217, "band_gap_eV": 0.0, "magnetic_order": "none"}, "structure": {"cell": {"a": 3.03}, "sites": [["Ru", "1a", 0, 0, 0], ["Ga", "1b", 0.5, 0.5, 0.5]], "relaxed_in": "optB88-vdW", "starting_structure": "a measured one from the Crystallography Open Database", "before_relaxation": {"space_group": "Pm-3m", "cell": {"a": 3.01}, "sites": [["Ru", "1a", 0, 0, 0], ["Ga", "1b", 0.5, 0.5, 0.5]]}}, "measured": ["Measured at an unlisted temperature: a = 3.010 Å (Monatshefte für Chemie 94, 838, 1963; COD 1523920). The relaxed volume is 2.0% larger."], "notes_on_the_results": {"notes": ["Relaxed RuGa: space group Pm-3m, 2 atoms in the primitive cell, 13.91 Å³ per atom, 10.20 g/cm³", "Neighbours: Ru has 8 Ga at 2.62 Å and 6 Ru at 3.03 Å. Ga has 8 Ru at 2.62 Å and 6 Ga at 3.03 Å.", "Formation energy: −0.217 eV per atom, from hcp Ru (space group P6_3/mmc) and α-Ga (space group Cmce).", "Magnetism: no moments. No lower state came from starting with parallel or opposed spins.", "Band gap (optB88-vdW): none, so it is a metal. The density of states at the Fermi level, averaged over about 0.1 eV, is 0.99 per eV per atom."]}, "run_times": {"this_calculation": ["VASP, optB88-vdW single point, 8 runs (light settings): from 11 s (2 atoms, 1,458 k-points) to 89 s (4 atoms, 1,024 k-points, spin-polarised) on 16 vCPUs, summing to 4.3 min.", "The learned potential PET-OMat, finite-difference Hessian to precondition DFT's relaxation, 2 runs (2 atoms): 9 to 10 s each on 4 vCPUs (AMD EPYC).", "VASP, optB88-vdW relaxation, 2 runs (2 atoms, 3 steps): 49 s (13×13×13 k-mesh) and 69 s (4,000 k-points) on 16 vCPUs (AMD EPYC).", "VASP, optB88-vdW single point with band energies (2 atoms, 1,458 k-points, bands at 140 k-points): 25 s on 16 vCPUs (Intel Xeon).", "Together these used 1.8 vCPU-hours."]}}